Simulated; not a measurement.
{"formula": "Sn2MoO6", "space_group": "P321", "property": "relaxed structure and formation energy", "method": {"name": "r²SCAN+U (U = 2.7 eV on Mo)", "program": "dft", "known_error": "On oxides and halides with a U in our tests, it missed measured formation enthalpies by 0.03 eV per atom and volumes by 1% on average. Its competing phases and elements may have used any of our builds. Put on one zero, their energies agreed within 0.13 meV per atom in nine of ten, but about one magnetic run in fifty ended in another state."}, "notes": ["A learned potential took the relaxation's first steps, and DFT finished it. No distortion of lower symmetry was looked for, except any that an order of spins or orbitals brings, so the crystal may be unstable against one.", "The values with spin–orbit coupling rest on a further run, with no atom moved and the spins started along c. All the others leave it out.", "The hull is built from a list of measured and predicted phases of these elements, in the same method. Most of those were relaxed by a learned potential and then loosely by DFT, which in a few left the potential's cell as it was.", "The energies of the metals with a U, and of O₂, F₂ and Cl₂, each have a shift that is fitted to measured formation enthalpies.", "A label such as Sn1 counts that element's sites, in the structure's order.", "The formation energy is relative to grey Sn, Mo's fitted energy and O₂'s fitted energy.", "Its gap is called direct or indirect in the zone of the magnetic cell, which is twice as large as the crystal's primitive cell and folds its bands.", "The gap in r²SCAN+U may be too narrow, but a U on Mo or W can also open a gap in a crystal that is really a metal.", "r²SCAN+U can choose the wrong magnetic order, or give one to a crystal that really has none."], "caution": "Some of these results are doubtful; see the notes after them.", "structure": {"cell": {"a": 8.951, "c": 4.589}, "sites": [["Sn", "3e", 0.3575, 0, 0], ["Sn", "3f", 0.6921, 0, 0.5], ["Mo", "1a", 0, 0, 0], ["Mo", "2d", "1/3", "2/3", 0.496], ["O", "6g", 0.0998, 0.2216, 0.2317], ["O", "6g", 0.1127, 0.5729, 0.2588], ["O", "6g", 0.2173, 0.4452, 0.7332]], "relaxed_in": "r²SCAN+U (U = 2.7 eV on Mo)", "before_relaxation": {"source": "a calculated one from the Alexandria database", "space_group": "P321", "cell": {"a": 9.086, "c": 4.658}, "sites": [["Sn", "3e", 0.3576, 0, 0], ["Sn", "3f", 0.6923, 0, 0.5], ["Mo", "1a", 0, 0, 0], ["Mo", "2d", "1/3", "2/3", 0.4951], ["O", "6g", 0.0993, 0.2214, 0.2322], ["O", "6g", 0.1129, 0.5734, 0.2578], ["O", "6g", 0.2177, 0.4455, 0.733]]}}, "values": {"formation_energy_eV_per_atom": -1.908, "energy_above_hull_meV_per_atom": 88, "band_gap_eV": 1.33, "gap_is_direct": false, "least_direct_gap_eV": 1.51, "density_g_per_cm3": 6.72, "volume_Å3_per_atom": 11.79, "magnetic_order": "antiferromagnetic", "kind_of_order_is_decided_in_this_method": true, "net_moment_μB_per_formula_unit": 0.0, "formation_energy_with_spin_orbit_eV_per_atom": -1.902, "band_gap_with_spin_orbit_eV": 1.33, "dimensions_of_bonding": 3, "is_polar": false, "nearest_neighbours_Å": {"Mo–O": 2.02, "Sn–O": 2.04}, "neighbours": {"Sn1 and Sn2": "6 O at 2.04 to 2.12 Å [SnO₆ octahedron, angles 77 to 99°]", "Mo1 and Mo2": "6 O at 2.02 to 2.03 Å [MoO₆ octahedron, angles 81 to 95°]", "O1, O2 and O3": "1 Mo at 2.02 to 2.03 Å and 2 Sn at 2.04 to 2.12 Å"}, "shortest_distances_of_other_pairs_Å": {"Sn–Mo": 3.1, "Sn–Sn": 3.77}, "lowest_mixture_of_other_formulas": [{"formula": "SnO2", "space_group": "P4_2/mnm", "share_of_atoms": 0.667, "formation_energy_eV_per_atom": -1.968, "structure_is_from": "the Materials Project"}, {"formula": "MoO2", "space_group": "P4_2/mnm", "share_of_atoms": 0.333, "formation_energy_eV_per_atom": -2.052, "structure_is_from": "the Materials Project"}], "energy_above_that_mixture_meV_per_atom": 88}, "notes_on_the_results": {"notes": ["Through its 6 O, Sn1 shares an edge with 1 Mo, and corners with 6 Sn (Sn–O–Sn 130 to 131°) and 4 Mo. Through its 6 O, Sn2 shares edges with 2 Mo, and corners with 6 Sn (Sn–O–Sn 130 to 131°) and 2 Mo. Through its 6 O, each Mo shares edges with 3 Sn, and corners with 6 Sn.", "Another structure of this formula, one from Alexandria in space group P4_2/mnm, lies 71 meV per atom below the crystal. That structure has a formation energy of −1.979 eV per atom and 11.9 Å³ per atom, and is listed with 18 atoms in its primitive cell. On its own mesh of k-points, that structure's gap is 1.3 eV in r²SCAN+U (a full calculation may find another magnetic order, and a gap that differs by about 1 eV).", "Occupations of the d shells' natural orbitals, out of 1 for each spin, with U = 2.7 eV on Mo: Mo1, majority 0.97 × 2, 0.35 × 2, 0.24 and minority 0.33 × 2, 0.19, 0.15 × 2; Mo2, majority 0.98 × 2, 0.35 × 2, 0.25 and minority 0.33 × 2, 0.19, 0.15 × 2.", "The electrons with a U may settle in several states, and this is the lowest that a search found in this cell."]}, "run_times": {"relaxation_and_ground_state": ["The learned potential PET-MAD, first guess at the structure, which DFT may not use (27 atoms): 16 s on 4 vCPUs (Intel Xeon).", "r²SCAN+U single point, 12 runs (spin-polarised): from 24 s (54 atoms, 9 k-points, light settings) to 2.3 min (27 atoms, 36 k-points) on 4 vCPUs (AMD EPYC), summing to 12 min.", "r²SCAN+U single point, 11 runs (spin-polarised): from 15 s (54 atoms, 18 k-points, light settings) to 45 s (54 atoms, 72 k-points) on 16 vCPUs (AMD EPYC), summing to 5.2 min.", "r²SCAN+U search for the lowest filling of the orbitals, 2 runs (9 k-points, spin-polarised, light settings): 42 s (54 atoms) and 4.1 min (27 atoms) on 4 vCPUs (AMD EPYC).", "r²SCAN+U relaxation (27 atoms, 144 k-points, spin-polarised, 6 steps): 50 s on 16 vCPUs (AMD EPYC).", "r²SCAN+U single point (27 atoms, 36 k-points, light settings): 18 s on 4 vCPUs (AMD EPYC).", "r²SCAN+U single point with band energies, 4 runs (54 atoms, spin-polarised): from 42 s (18 k-points, bands at 11 k-points) to 1.9 min (72 k-points, bands at 51 k-points) on 16 vCPUs (AMD EPYC), summing to 5.5 min.", "r²SCAN+U+SOC single point with band energies (54 atoms, 18 k-points, bands at 11 k-points): 11 min on 16 vCPUs (AMD EPYC).", "Together these used 7.2 vCPU-hours."]}}